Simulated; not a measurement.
{"formula": "InSiSe3", "space_group": "P-31m", "property": "Seebeck coefficient against doping and temperature", "of": {"carriers": "electrons"}, "method": {"name": "Boltzmann equation at a constant relaxation time, on HSE06's bands with spin–orbit coupling, as our own script fitted them to its levels and r²SCAN's", "program": "The DFT code and BoltzTraP2 26.3.1"}, "notes": ["BoltzTraP2 interpolated the bands from 228 k-points that symmetry leaves distinct, and misses further points near the edges by about 1 meV.", "Each mass is that of one parabolic band with as many electrons and the same conductivity or Seebeck coefficient.", "The values without an axis are for grains of all orientations side by side.", "While one sign of carrier conducts, the coefficient depends on how the relaxation time changes with energy, and not on its length. The second set of values has scattering in proportion to the density of states, which in doped crystals missed measurements by more, nearly always falling short, and sometimes had the wrong sign.", "Doping only moves the Fermi level in the static crystal's bands, which is crude at 10²¹ per cm³. Phonon drag and polarons are left out, and whether the crystal can be so doped or so heated isn't calculated.", "The remaining notes are on the crystal's structure and ground state.", "The gap in r²SCAN+rVV10 is typically 20 to 30% too narrow, by our tests."], "caution": "Some of these results are doubtful; see the notes after them.", "values": {"net_doping_per_cm3": [1e+18, 1e+19, 1e+20, 1e+21], "seebeck_coefficient_microvolt_per_K": {"300 K": [-255, -95, -49, null], "600 K": [-349, -169, -96, null], "900 K": [-429, -246, -145, null]}, "seebeck_coefficient_with_scattering_by_density_of_states_microvolt_per_K": {"300 K": [-206, -60, 50, null], "600 K": [-291, -115, 21, null], "900 K": [-348, -160, -10, null]}, "seebeck_coefficient_by_axis_microvolt_per_K": {"a": {"300 K": [-255, -94, -47, null], "600 K": [-348, -168, -93, null], "900 K": [-428, -244, -143, null]}, "c": {"300 K": [-256, -95, -52, null], "600 K": [-350, -170, -102, null], "900 K": [-433, -250, -150, null]}}, "conductivity_over_relaxation_time_1e18_per_ohm_m_s": {"300 K": [0.18, 1.7, 12, null], "600 K": [0.17, 1.6, 11, null], "900 K": [0.14, 1.4, 9.7, null]}, "conductivity_over_relaxation_time_by_axis_1e18_per_ohm_m_s": {"a": {"300 K": [0.19, 1.8, 13, null], "600 K": [0.18, 1.7, 12, null], "900 K": [0.15, 1.4, 10, null]}, "c": {"300 K": [0.15, 1.4, 11, null], "600 K": [0.14, 1.4, 9.8, null], "900 K": [0.12, 1.2, 8.7, null]}}, "undoped_seebeck_coefficient_microvolt_per_K": {"900 K": -611}, "undoped_seebeck_coefficient_with_scattering_by_density_of_states_microvolt_per_K": {"900 K": -862}, "undoped_seebeck_coefficient_by_axis_microvolt_per_K": {"a": {"900 K": -685}, "c": {"900 K": -452}}, "undoped_conductivity_over_relaxation_time_1e18_per_ohm_m_s": {"900 K": 0.0004}, "undoped_conductivity_over_relaxation_time_by_axis_1e18_per_ohm_m_s": {"a": {"900 K": 0.00041}, "c": {"900 K": 0.00038}}, "undoped_carriers_of_each_sign_per_cm3": {"900 K": 2300000000000000.0}, "fermi_level_above_the_conduction_band_bottom_eV": {"300 K": [0.0, 0.1, 0.38, null], "600 K": [-0.07, 0.08, 0.34, null], "900 K": [-0.18, 0.02, 0.28, null]}, "conductivity_mass_in_electron_masses": {"300 K": [0.16, 0.17, 0.23, null], "600 K": [0.17, 0.18, 0.26, null], "900 K": [0.2, 0.21, 0.29, null]}, "seebeck_mass_in_electron_masses": {"300 K": [0.15, 0.16, 0.35, null], "600 K": [0.16, 0.17, 0.37, null], "900 K": [0.2, 0.22, 0.42, null]}, "highest_power_factor_over_relaxation_time_1e10_W_per_m_K2_s": {"300 K": 6.1, "600 K": 20, "900 K": 36}, "doping_at_that_power_factor_per_cm3": {"300 K": 3e+20, "600 K": 4e+20, "900 K": 5e+20}, "seebeck_coefficient_at_that_power_factor_microvolt_per_K": {"300 K": -50, "600 K": -82, "900 K": -105}, "with_a_coefficient_of_at_least_100_microvolt_per_K": {"highest_power_factor_over_relaxation_time_1e10_W_per_m_K2_s": {"300 K": 1.6, "600 K": 5.7}, "doping_at_that_power_factor_per_cm3": {"300 K": 5e+18, "600 K": 4e+19}, "seebeck_coefficient_at_that_power_factor_microvolt_per_K": {"300 K": -135, "600 K": -101}}, "gap_of_these_bands_eV": 1.62}, "structure": {"cell": {"a": 6.519, "c": 6.788}, "sites": [["In", "2c", "1/3", "2/3", 0], ["Si", "2e", 0, 0, 0.1677], ["Se", "6k", 0.3362, 0, 0.2608]], "relaxed_in": "r²SCAN+rVV10", "starting_structure": "a calculated one, made by putting other elements into a structure from the Materials Project or the Crystallography Open Database and relaxing it with the learned potential PET-OMat"}, "ground_state": {"method": "r²SCAN+rVV10", "program": "dft", "energy_above_hull_meV_per_atom": 0, "magnetic_order": "none"}, "notes_on_the_results": {"notes": ["The bands are r²SCAN's, corrected by a fit to HSE06's own levels at 37 k-points. Near the edges the fit misses a point that is left out of it by about 2 meV, on average.", "The bands have a gap of 1.62 eV, against a gap of 1.27 eV in r²SCAN with spin–orbit coupling.", "Within 0.3 eV of their bottom, the conduction bands have minima at Γ (one valley).", "The undoped values hang on the gap, and the coefficient above all on the assumption that electrons and holes have the same relaxation time. At 900 K they hold only for a perfect crystal, since a real one's defects can outnumber so few carriers. At 900 K the coefficient can be tens of μV/K off, since the sums count no state over 18 kT from the Fermi level. At 300 and 600 K the gap is too wide for the sums to give them.", "A null Seebeck coefficient at one doping is where the Fermi level would lie over 0.5 eV beyond the gap, which wasn't calculated.", "The highest power factor is sought among the dopings of 10¹⁷ to 10²¹ per cm³ that give the coefficient the carriers' own sign, and leave the Fermi level within 0.5 eV of the gap. At 600 and 900 K it is still rising at one of those limits. At 300 and 600 K its coefficient is under 100 μV/K in size, so the carriers' own conduction of heat would leave a poor thermoelectric."], "on_the_method": {"known_error": "In our only tests with gaps over 1 eV in r²SCAN, on three oxides and TiCoSb, whose gaps reach 2.2 eV, it fell short of all 14 measured coefficients, typically by a third."}}, "run_times": {"this_property": ["r²SCAN single point, 2 runs (10 atoms): 7 s (4×4×4 k-mesh) and 15 s (192 k-points) on 4 vCPUs (Intel Xeon).", "r²SCAN single point with band energies, 3 runs (10 atoms, 4×4×4 k-mesh): from 7 s (bands at 15 k-points) to 13 s (bands at 55 k-points) on 4 vCPUs (Intel Xeon 6975P-C), summing to 30 s.", "r²SCAN+SOC single point with band energies, 8 runs (10 atoms, 4×4×4 k-mesh): from 10 s (bands at 7 k-points) to 29 s (bands at 76 k-points) on 16 vCPUs (AMD EPYC), summing to 2.5 min.", "Gaussian-process model of a hybrid's correction to the bands, 3 runs: 1 to 2 s each on 4 vCPUs, summing to 5 s.", "HSE06+SOC single point with band energies, 3 runs (10 atoms, 3×3×3 k-mesh, light settings): from 2.4 min (bands at 9 k-points) to 3.1 min (bands at 12 k-points) on 16 vCPUs (AMD EPYC), summing to 7.8 min.", "BoltzTraP2, band interpolation and Boltzmann transport (10 atoms, 7 bands, 228 irreducible k-points): 11 s on 4 vCPUs (AMD EPYC).", "BoltzTraP2, band interpolation and search for valleys (10 atoms, 7 bands, 228 irreducible k-points): 8 s on 4 vCPUs (AMD EPYC).", "Together these used 2.8 vCPU-hours."]}}